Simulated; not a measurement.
{"formula": "AuSc2NpO8", "space_group": "C2/m", "property": "effective masses", "method": {"name": "r²SCAN without spin–orbit coupling or phonons, as the bare bands' conductivity masses, averaged over each edge's carriers at 300 K", "program": "The DFT code and BoltzTraP2 26.3.1"}, "notes": ["A carrier's mass is the harmonic mean over directions.", "The distance to the next band is the least at one k-point, among the states within 0.1 eV of the edge.", "A density-of-states mass gives the effective density of states at 300 K, and can lie under the conductivity mass where a band isn't parabolic.", "Values are capped at 50 mₑ. A heavier mass is only rough, and the interpolation's noise can make it far too light.", "In reality an actinide's 5f bands are much changed by spin–orbit coupling and by correlation, which are left out, so the figures for any edge that is made of them are only a rough guide.", "Coordinates of k are in the reciprocal axes of the conventional cell.", "The remaining notes are on the crystal's structure and ground state.", "Where empty 5f levels set the gap, that in r²SCAN can be far narrower than a hybrid functional's, and we haven't tested it against measurement."], "caution": "Some of these results are doubtful; see the notes after them.", "structure": {"cell": {"a": 7.111, "b": 6.607, "c": 6.665, "beta": 97.06}, "sites": [["Au", "2a", 0, 0, 0], ["Sc", "4i", 0.4718, 0, 0.2336], ["Np", "2c", 0, 0, 0.5], ["O", "4g", 0, 0.3035, 0], ["O", "4h", 0, 0.3005, 0.5], ["O", "4i", 0.1833, 0, 0.2499], ["O", "4i", 0.2203, 0, 0.6802]], "relaxed_in": "r²SCAN", "starting_structure": "a calculated one from the Alexandria database"}, "values": {"electron_mass_mₑ": "over 50", "electron_masses_by_direction_mₑ": {"at 15° from c": "over 50", "across that direction": "over 50"}, "electron_density_of_states_mass_mₑ": 31, "effective_density_of_conduction_states_at_300_K_per_cm3": 4.4e+21, "conduction_bottom_at": "zone-boundary point k = (1, 0, 0)", "distance_to_the_next_conduction_band_eV": 0.38, "hole_mass_mₑ": 2.3, "hole_masses_by_direction_mₑ": {"along b": 1.2, "along c": 3.5, "normal to the bc plane": 5.6}, "hole_density_of_states_mass_mₑ": 2.6, "effective_density_of_valence_states_at_300_K_per_cm3": 1e+20, "valence_top_at": "zone-boundary point k = (1, 0, 0)", "distance_to_the_next_valence_band_eV": 0.52}, "ground_state": {"method": "r²SCAN", "program": "dft", "energy_above_hull_meV_per_atom": 71, "magnetic_order": "none"}, "notes_on_the_results": {"notes": ["Electrons, whose edge lies at the zone-boundary point k = (1, 0, 0): 70 mₑ at 15° from c and 110 across that direction, with a harmonic mean of 94. Their density-of-states mass, with all bands and valleys, is 31.2 mₑ. At the edge's own wavevector, the next band lies 0.67 eV higher. Among the states within 0.1 eV of the edge, that vertical distance falls to about 0.38 eV.", "The gap of these bands, 0.75 eV, is well under HSE06's with spin–orbit coupling, 2.19, so their edges may be other states than the real ones, or have other shapes."], "on_the_method": {"known_error": "We have no test on bands as narrow as its electrons', whose masses depend strongly on the functional, and whose real carriers often hop as small polarons."}}, "run_times": {"this_property": ["r²SCAN single point with band energies, 5 runs (12 atoms, 147 k-points): from 11 s (bands at 115 k-points) to 37 s (bands at 277 k-points) on 16 vCPUs (Intel Xeon), summing to 2.0 min.", "r²SCAN single point with band energies (12 atoms, 147 k-points, bands at 1 k-point): 42 s on 4 vCPUs (Intel Xeon).", "BoltzTraP2, band interpolation and Boltzmann transport (12 atoms, 5 bands, 602 irreducible k-points): 8 s on 4 vCPUs (AMD EPYC).", "Together these used 35 vCPU-minutes."]}}